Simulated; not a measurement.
{"formula": "MnAs2O4", "space_group": "P4_2/mbc", "property": "band gap", "method": {"name": "HSE06, without phonons or spin–orbit coupling", "program": "dft", "known_error": "In our tests on eight chalcogenides of divalent manganese, HSE06 missed the measured gap by 0.3 eV on average, and was about 1 eV too narrow in the one oxide."}, "notes": ["Excitations within a partly filled d shell can absorb light far below this gap.", "The remaining notes are on the crystal's structure and ground state.", "r²SCAN+U can choose the wrong magnetic order, or give one to a crystal that really has none."], "caution": "The crystal's structure or ground state is in some doubt; see the notes after the results.", "structure": {"cell": {"a": 8.632, "c": 5.705}, "sites": [["Mn", "4d", 0, 0.5, 0.25], ["As", "8h", 0.1752, 0.1909, 0], ["O", "8g", 0.1851, 0.6851, 0.25], ["O", "8h", 0.1423, 0.3884, 0]], "relaxed_in": "r²SCAN+U (U = 1.7 eV on Mn)", "starting_structure": "a calculated one from the Materials Project"}, "values": {"band_gap_eV": 3.32, "gap_type": "direct", "valence_top_at": "Γ", "conduction_bottom_at": "Γ", "least_direct_gap_eV": 3.32, "sizes_of_the_largest_moments_within_atomic_spheres_μB": {"Mn": 4.18}}, "ground_state": {"method": "r²SCAN+U", "program": "dft", "energy_above_hull_meV_per_atom": 18, "band_gap_eV": 2.33, "magnetic_order": "antiferromagnetic"}, "notes_on_the_results": {"notes": ["The valence bands are as high at M, to within 0.01 eV.", "The remaining notes are on the crystal's structure and ground state.", "The crystal lies 18 meV per atom above another structure of this formula, one from our own calculations in space group C2."]}, "run_times": {"this_property": ["HSE06 single point (28 atoms, 16 k-points, spin-polarised): 51 s on 16 vCPUs (AMD EPYC)."]}}